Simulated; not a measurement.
{"material": "Ca(111) on OsB₂(110) (ruthenium diboride structure)", "family": "metal films on ceramics with which they would react", "design": {"metal": "Ca(111)", "substrate": "OsB2(110)"}, "interface": "Ca(111) on OsB₂(110) (ruthenium diboride structure)", "metal_structure": "fcc", "model": "A clean film on a clean face, at 0 K. It is strained to a common cell with at least six of its atoms to a layer, and never to a smaller one or a multiple of that, even where the two lattices match, so it usually meets the face at many different sites. The work of adhesion is the work to part them, or twice the metal's surface energy if that is less. The contact angle follows from it by the Young–Dupré equation.", "method": "r²SCAN+rVV10 with PAW at 450 eV, in the DFT code. The learned potential PET-MAD searched for the face's reconstruction and the film's placing, and DFT relaxed the lowest that it found, with the ceramic's lower half held and the film's outer layers rigid. There is no dipole correction. Each material's crystal and surface energy, and an insulator's band edges, were calculated once beforehand, and aren't among this design's timed runs.", "check_against_measurements": {"summary": "This method failed its check. On 45 pairs that would react, changes in the work of adhesion were 1.3 J/m² from those of liquid drops, mostly read at second hand, where 0.45 was allowed and predicting none gives 0.94. Under half of the large changes had the right sign. The drops' works were divided by 0.78, for temperature. A real drop lies on the products of its reaction, while this film lies on the unreacted crystal. The angle was not scored, and the height and any barrier are unchecked.", "properties": {}}, "caution": "Some of these results are doubtful; see the notes after them.", "work_of_adhesion_J_per_m2": 1.12, "work_to_part_J_per_m2": 2.94, "work_to_part_before_sides_relax_J_per_m2": 3.39, "work_to_part_by_PET_MAD_J_per_m2": 2.25, "given_back_as_sides_relax_J_per_m2": {"film": 0.38, "ceramic": 0.08}, "contact_angle_degrees": 0, "metal_surface_energy_J_per_m2": 0.56, "ceramic_surface_energy_mean_of_both_faces_J_per_m2": 2.48, "first_layer_above_highest_ceramic_atom_angstrom": 2.0, "first_layer_to_nearest_ceramic_atom": {"Ca–B": {"least_angstrom": 2.66, "mean_angstrom": 2.73, "film_atoms": 7, "film_atoms_near_the_least": 7, "near_means_within_angstrom": 0.35}, "Ca–Os": {"least_angstrom": 2.97, "mean_angstrom": 3.07, "film_atoms": 7, "film_atoms_near_the_least": 7, "near_means_within_angstrom": 0.35}}, "in_the_top_angstrom_of_a_cell_of_the_bare_face": "4 B and 2 Os", "area_angstrom2": 89.3, "film_principal_strains": [0.012, -0.054], "angle_as_laid_between_film_shortest_in_plane_bond_and_face_shortest_repeat_degrees": 24.2, "k_mesh": [4, 2, 1], "crystals": ["OsB₂ is indexed in Pmmn, with a = 2.871 Å, b = 4.674 Å, c = 4.071 Å, as DFT relaxed it. It started from the Crystallography Open Database's entry 1510804, which PET-MAD relaxed first."], "structure_relaxed_by_PET_MAD": {"cell_angstrom": [[-5.485, 4.071, 0.0], [-5.485, -12.214, 0.0], [0.0, 0.0, 31.034]], "elements": ["B", "B", "B", "B", "B", "B", "B", "B", "Os", "Os", "Os", "Os", "Os", "Os", "Os", "Os", "B", "B", "B", "B", "B", "B", "B", "B", "B", "B", "B", "B", "B", "B", "B", "B", "Os", "Os", "Os", "Os", "Os", "Os", "Os", "Os", "B", "B", "B", "B", "B", "B", "B", "B", "B", "B", "B", "B", "B", "B", "B", "B", "Os", "Os", "Os", "Os", "Os", "Os", "Os", "Os", "B", "B", "B", "B", "B", "B", "B", "B", "B", "B", "B", "B", "B", "B", "B", "B", "Os", "Os", "Os", "Os", "Os", "Os", "Os", "Os", "B", "B", "B", "B", "B", "B", "B", "B", "Ca", "Ca", "Ca", "Ca", "Ca", "Ca", "Ca", "Ca", "Ca", "Ca", "Ca", "Ca", "Ca", "Ca", "Ca", "Ca", "Ca", "Ca", "Ca", "Ca", "Ca", "Ca", "Ca", "Ca", "Ca", "Ca", "Ca", "Ca"], "positions_angstrom": [[-7.196, -6.668, 5.5], [-7.196, -2.596, 5.5], [-7.196, -10.739, 5.5], [-1.711, -2.596, 5.5], [-4.453, -9.619, 5.5], [-4.453, -5.548, 5.5], [-4.453, 2.595, 5.5], [-4.453, -1.476, 5.5], [-8.029, -4.695, 5.966], [-2.544, -4.695, 5.966], [-8.029, -8.766, 5.966], [-2.544, -0.624, 5.966], [-5.286, -11.592, 5.967], [-5.286, -7.52, 5.967], [-5.286, 0.622, 5.967], [-5.286, -3.449, 5.967], [-6.059, -5.528, 6.246], [-6.059, -1.456, 6.246], [-6.059, -9.599, 6.246], [-6.059, 2.615, 6.246], [-8.802, -6.688, 6.247], [-3.316, -6.688, 6.247], [-3.316, 1.455, 6.247], [-3.316, -2.616, 6.247], [-5.69, -6.666, 7.864], [-5.69, -2.594, 7.864], [-5.69, -10.737, 7.864], [-5.69, 1.477, 7.864], [-8.433, -5.548, 7.864], [-2.948, -5.548, 7.864], [-8.433, -9.62, 7.864], [-2.948, -1.477, 7.864], [-6.463, -4.693, 8.377], [-6.463, -0.621, 8.377], [-6.463, -8.764, 8.377], [-0.978, -0.621, 8.377], [-9.205, -7.521, 8.376], [-3.72, -7.521, 8.376], [-3.72, 0.622, 8.376], [-3.72, -3.449, 8.376], [-4.494, -9.614, 8.829], [-4.494, -5.542, 8.829], [-4.494, 2.6, 8.829], [-4.494, -1.471, 8.829], [-7.237, -6.672, 8.829], [-7.237, -2.6, 8.829], [-7.237, -10.743, 8.829], [-1.752, -2.6, 8.829], [-9.654, -6.669, 10.332], [-4.164, -6.667, 10.331], [-4.164, 1.474, 10.336], [-4.169, -2.594, 10.336], [-6.913, -5.542, 10.331], [-6.909, -1.472, 10.334], [-6.908, -9.614, 10.338], [-1.422, -1.473, 10.335], [-4.944, -8.774, 10.802], [-4.949, -4.697, 10.785], [-4.944, 3.442, 10.803], [-4.95, -0.628, 10.8], [-7.7, -7.514, 10.788], [-7.69, -3.442, 10.81], [-2.205, 0.629, 10.802], [-2.206, -3.444, 10.802], [-8.465, -5.554, 11.282], [-2.977, -5.55, 11.284], [-8.462, -9.624, 11.289], [-2.976, -1.479, 11.276], [-5.722, -6.659, 11.258], [-5.723, -2.591, 11.298], [-5.718, -10.732, 11.292], [-5.718, 1.487, 11.288], [-8.122, -6.685, 12.835], [-8.092, -2.6, 12.862], [-2.627, 1.465, 12.847], [-2.61, -2.606, 12.835], [-5.357, -9.616, 12.843], [-5.36, -5.534, 12.817], [-5.36, 2.606, 12.848], [-5.381, -1.452, 12.841], [-8.866, -4.7, 13.254], [-3.416, -4.713, 13.208], [-8.881, -8.772, 13.253], [-3.392, -0.63, 13.234], [-6.152, -7.525, 13.191], [-6.132, -3.442, 13.245], [-6.145, -11.585, 13.257], [-6.141, 0.632, 13.243], [-6.934, -5.508, 13.614], [-6.963, -1.432, 13.758], [-6.959, -9.586, 13.714], [-1.48, -1.449, 13.734], [-9.695, -6.699, 13.753], [-4.248, -6.686, 13.666], [-4.218, 1.443, 13.746], [-4.216, -2.623, 13.632], [-10.6, 3.023, 15.716], [-8.001, 0.805, 15.665], [-7.792, -6.917, 15.691], [-7.931, -3.006, 15.718], [-10.654, -9.165, 15.737], [-10.686, -5.099, 15.715], [-13.399, -7.089, 15.744], [-6.798, -1.561, 19.19], [-8.319, 1.988, 19.151], [-9.053, -4.538, 19.181], [-10.671, -1.006, 18.612], [-11.389, -7.403, 19.133], [-13.007, -4.038, 19.148], [-9.941, -10.935, 19.128], [-8.562, -0.481, 22.33], [-4.644, -1.062, 22.33], [-10.913, -3.389, 22.33], [-6.995, -3.97, 22.33], [-13.264, -6.297, 22.33], [-9.346, -6.878, 22.33], [-11.697, -9.787, 22.33], [-10.391, 0.876, 25.534], [-6.473, 0.295, 25.534], [-7.256, -6.103, 25.534], [-8.823, -2.613, 25.534], [-9.607, -9.011, 25.534], [-11.174, -5.521, 25.534], [-13.525, -8.43, 25.534]]}, "structure_relaxed_by_DFT": {"cell_angstrom": [[-5.485, 4.071, 0.0], [-5.485, -12.214, 0.0], [0.0, 0.0, 31.034]], "elements": ["B", "B", "B", "B", "B", "B", "B", "B", "Os", "Os", "Os", "Os", "Os", "Os", "Os", "Os", "B", "B", "B", "B", "B", "B", "B", "B", "B", "B", "B", "B", "B", "B", "B", "B", "Os", "Os", "Os", "Os", "Os", "Os", "Os", "Os", "B", "B", "B", "B", "B", "B", "B", "B", "B", "B", "B", "B", "B", "B", "B", "B", "Os", "Os", "Os", "Os", "Os", "Os", "Os", "Os", "B", "B", "B", "B", "B", "B", "B", "B", "B", "B", "B", "B", "B", "B", "B", "B", "Os", "Os", "Os", "Os", "Os", "Os", "Os", "Os", "B", "B", "B", "B", "B", "B", "B", "B", "Ca", "Ca", "Ca", "Ca", "Ca", "Ca", "Ca", "Ca", "Ca", "Ca", "Ca", "Ca", "Ca", "Ca", "Ca", "Ca", "Ca", "Ca", "Ca", "Ca", "Ca", "Ca", "Ca", "Ca", "Ca", "Ca", "Ca", "Ca"], "positions_angstrom": [[-7.196, -6.668, 5.5], [-7.196, -2.596, 5.5], [-7.196, -10.739, 5.5], [-1.711, -2.596, 5.5], [-4.453, -9.619, 5.5], [-4.453, -5.548, 5.5], [-4.453, 2.595, 5.5], [-4.453, -1.476, 5.5], [-8.029, -4.695, 5.966], [-2.544, -4.695, 5.966], [-8.029, -8.766, 5.966], [-2.544, -0.624, 5.966], [-5.286, -11.592, 5.967], [-5.286, -7.52, 5.967], [-5.286, 0.622, 5.967], [-5.286, -3.449, 5.967], [-6.059, -5.528, 6.246], [-6.059, -1.456, 6.246], [-6.059, -9.599, 6.246], [-6.059, 2.615, 6.246], [-8.802, -6.688, 6.247], [-3.316, -6.688, 6.247], [-3.316, 1.455, 6.247], [-3.316, -2.616, 6.247], [-5.69, -6.666, 7.864], [-5.69, -2.594, 7.864], [-5.69, -10.737, 7.864], [-5.69, 1.477, 7.864], [-8.433, -5.548, 7.864], [-2.948, -5.548, 7.864], [-8.433, -9.62, 7.864], [-2.948, -1.477, 7.864], [-6.463, -4.693, 8.377], [-6.463, -0.621, 8.377], [-6.463, -8.764, 8.377], [-0.978, -0.621, 8.377], [-9.205, -7.521, 8.376], [-3.72, -7.521, 8.376], [-3.72, 0.622, 8.376], [-3.72, -3.449, 8.376], [-4.494, -9.614, 8.829], [-4.494, -5.542, 8.829], [-4.494, 2.6, 8.829], [-4.494, -1.471, 8.829], [-7.237, -6.672, 8.829], [-7.237, -2.6, 8.829], [-7.237, -10.743, 8.829], [-1.752, -2.6, 8.829], [-9.658, -6.661, 10.322], [-4.17, -6.658, 10.318], [-4.17, 1.482, 10.325], [-4.173, -2.589, 10.32], [-6.918, -5.554, 10.32], [-6.916, -1.483, 10.32], [-6.915, -9.623, 10.326], [-1.425, -1.479, 10.323], [-4.946, -8.76, 10.794], [-4.958, -4.688, 10.779], [-4.946, 3.454, 10.803], [-4.957, -0.615, 10.79], [-7.704, -7.525, 10.782], [-7.698, -3.454, 10.794], [-2.208, 0.618, 10.792], [-2.202, -3.454, 10.782], [-8.468, -5.554, 11.282], [-2.98, -5.554, 11.279], [-8.464, -9.629, 11.289], [-2.98, -1.488, 11.272], [-5.725, -6.658, 11.268], [-5.728, -2.59, 11.277], [-5.721, -10.727, 11.285], [-5.722, 1.489, 11.288], [-8.127, -6.696, 12.846], [-8.115, -2.607, 12.865], [-2.638, 1.458, 12.855], [-2.629, -2.616, 12.837], [-5.367, -9.616, 12.854], [-5.377, -5.541, 12.859], [-5.375, 2.604, 12.869], [-5.389, -1.451, 12.846], [-8.872, -4.713, 13.258], [-3.432, -4.731, 13.189], [-8.883, -8.781, 13.241], [-3.403, -0.646, 13.214], [-6.16, -7.513, 13.192], [-6.126, -3.444, 13.208], [-6.146, -11.585, 13.228], [-6.146, 0.636, 13.226], [-6.948, -5.52, 13.621], [-6.963, -1.447, 13.723], [-6.962, -9.597, 13.674], [-1.489, -1.466, 13.701], [-9.701, -6.705, 13.713], [-4.244, -6.688, 13.679], [-4.219, 1.435, 13.707], [-4.225, -2.62, 13.619], [-10.606, 3.04, 15.727], [-8.057, 0.734, 15.673], [-7.811, -6.919, 15.718], [-7.917, -3.069, 15.724], [-10.662, -9.163, 15.73], [-10.715, -5.073, 15.728], [-13.402, -7.151, 15.734], [-6.796, -1.59, 19.15], [-8.313, 1.967, 19.108], [-9.054, -4.577, 19.146], [-10.664, -1.043, 18.561], [-11.388, -7.419, 19.085], [-13.01, -4.059, 19.123], [-9.941, -10.954, 19.089], [-8.559, -0.468, 22.302], [-4.641, -1.05, 22.302], [-10.91, -3.376, 22.302], [-6.992, -3.958, 22.302], [-13.261, -6.284, 22.302], [-9.343, -6.866, 22.302], [-11.694, -9.774, 22.302], [-10.388, 0.889, 25.505], [-6.47, 0.307, 25.505], [-7.253, -6.091, 25.505], [-8.82, -2.601, 25.505], [-9.604, -8.999, 25.505], [-11.171, -5.509, 25.505], [-13.522, -8.417, 25.505]]}, "work_of_adhesion_is_capped": "The calculated work to part is larger than the metal's own work of cohesion, so the work of adhesion is the latter. The work to part is the interface's, and a margin of under about 0.1 J/m² doesn't settle which would break first.", "notes_on_the_results": {"warnings": ["The first layer's atoms have moved sideways against one another by 1.2 Å in rms, so that layer has turned or rearranged under the rest of the film, and the results are for that structure. In PET-MAD this placing takes 2.25 J/m² to part, against a median of 2.25 for all 16.", "By PET-MAD's energies of known phases, these two would react, by 0.23 eV an atom. This is their contact before any new phase has grown."]}, "run_times": ["search of a film's placings with PET-MAD (124 atoms): 163 s on 16 vCPUs (AMD EPYC).", "r²SCAN+rVV10 relaxation of a slab, 6 runs (28 to 124 atoms): 33 to 1,050 s each on 16 vCPUs (Intel Xeon)."]}